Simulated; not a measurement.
{"formula": "SrNi2P2", "space_group": "I4/mmm", "property": "dilute substitutional solute", "of": {"solute": "Ba"}, "method": {"name": "r²SCAN supercell, relaxed in a fixed cell and corrected for its strain", "program": "dft", "known_error": "In pure non-magnetic metals, plain r²SCAN missed 22 measured heats of solution by 0.13 eV on average and up to 0.5, 32 changes of volume by 0.6 Å³ and up to 3.8, with transition metals' the worst, and 18 bindings with a vacancy by 0.07 eV and up to 0.2, and all three heats at saturation were 0.3 to 0.7 eV too high; no compound was checked."}, "notes": ["One atom of Ba took the place of one of Sr or P or Ni in a supercell of 60 atoms that repeats every 11.0 Å, and the atoms were relaxed in the fixed cell. Each of three unlike sites was calculated."], "caution": "Some of these results are doubtful; see the notes after them.", "structure": {"cell": {"a": 3.888, "c": 11.101}, "sites": [["Sr", "2a", 0, 0, 0], ["Ni", "4d", 0, 0.5, 0.25], ["P", "4e", 0, 0, 0.3485]], "relaxed_in": "r²SCAN", "starting_structure": "a calculated one from the Materials Cloud three-dimensional crystals database, as copied in the data set Massive Atomic Diversity"}, "values": {"replaces": "Sr", "heat_of_solution_from_its_element_eV": -2.04, "chemical_potential_of_the_replaced_atom_for_that_heat_from_its_element_eV": -2.15, "heat_of_solution_at_saturation_eV": 0.24, "change_of_volume_Å3_per_solute_atom": 6.2}, "ground_state": {"method": "r²SCAN", "program": "dft", "energy_above_hull_meV_per_atom": 0, "magnetic_order": "none"}, "notes_on_the_results": {"notes": ["Its heat of solution on Sr is −2.04 eV, counted from bcc Ba (space group Im-3m), so dissolving it gives off heat. That is for the growth of the host that favours the solute most, with a chemical potential, counted from the element at 0 K, of −2.15 eV for Sr, in equilibrium with solid Sr₃P₄ from the Materials Project and solid SrNi₉P₅ from the Materials Project. The heat would be 1.07 eV on P and 1.49 eV on Ni, in the growth that favours each. So those differences needn't be site preferences. The Ba prefers the site of Sr to that of P by 3.28 eV where the host is grown poorest in Sr or Ni, and the site of Sr to that of P by 2.91 eV where it is poorest in P. At saturation the heat on Sr is 0.24 eV, with chemical potentials, counted from the elements at 0 K, of −2.11 eV for Ba and −1.98 eV for Sr, in equilibrium with solid Sr₃P₄ from the Materials Project, solid SrP from the Materials Project and solid BaNi₉P₅ from the Materials Project. The higher the heat at saturation, the less dissolves.", "With the Ba on Sr, relaxing moves the nearest atoms: 8 P by 0.04 Å outwards; 8 Ni by 0.06 Å outwards. The Ba stays on the site, and as nearest neighbours has 10 P at 3.25 to 3.90 Å, 8 Ni at 3.45 Å and 4 Sr at 3.86 Å. By the cell's stress and the host's bulk modulus, each atom of Ba would swell the crystal by 6.2 Å³, or 37% of a mean atom's volume. This state has no moments, and no run started with one on the solute.", "On P the Ba would change the volume by +21.9 Å³, and has 4 Ni at 2.87 Å and 5 P at 3.34 to 3.43 Å. On Ni it would change the volume by +29.5 Å³, ends 1.10 Å off the site, and has 4 P at 2.78 to 3.09 Å, 2 Ni at 2.79 Å and 1 Sr at 3.26 Å.", "No site between the atoms was calculated. Each cell was relaxed again after the Ba had been pushed 0.3 Å off its place, so that no symmetry could hold it. That lowered the cell's energy by 2.01 eV for the lone Ba on Ni, and the results above are for that form. A lower form may still have been missed. Zero-point motion and the entropy of vibrations are left out."]}, "run_times": {"this_property": ["Choice of a supercell: 3 s on 16 vCPUs (AMD EPYC).", "r²SCAN single point, 3 runs (5 atoms, 1,728 k-points): 13 to 14 s each on 4 vCPUs (AMD EPYC), summing to 41 s.", "r²SCAN single point, 8 runs (60 atoms): from 34 s (16 k-points, spin-polarised) to 5.0 min (144 k-points) on 16 vCPUs (AMD EPYC), summing to 13 min.", "r²SCAN relaxation in a fixed cell, 10 runs (60 atoms, 16 k-points): from 20 s (4 steps) to 1.9 min (11 steps) on 16 vCPUs (AMD EPYC), summing to 8.9 min.", "Together these used 6.0 vCPU-hours.", "Its runs, timed or not, include those on the perfect crystal, but not any shared ones behind its elements' energies and its competing phases."]}}